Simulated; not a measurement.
{"series": "TiBr4* + AlI2* → AlBrI2* + TiBr3*, on the clean faces of conductors", "what_changes": "the face", "about": "These values are gathered from the members' own records, and the series may have further members that aren't given here. A pair of members is compared in the methods that have both. The methods disagree on it if two put it in opposite orders, each by more than any stated margin, and it's otherwise too close to tell if one is within that margin. Signs are counted likewise. A percentage is null where the mean size is within the margin. Agreement between methods doesn't show that they're right.", "quantities": [{"quantity": "the reaction's energy, in eV", "methods_and_checks": ["Plane-wave PAW DFT. rev-vdW-DF2 made the structures and vibrations, from starts that learned potentials proposed, and r²SCAN+rVV10, optB88-vdW and RPBE are single points on those structures. optB88-vdW is close kin to rev-vdW-DF2, so their agreement shows little, and RPBE has no dispersion, so it binds large fragments too weakly. A star marks what is adsorbed. Each fragment is alone in its cell on a clean face, where a film that grows is crowded and rough. Energies are electronic, with no zero-point energy unless they say so. Against 9 binding energies of H, O and small molecules on Ru, Rh and Ir, derived from measurements, the mean absolute error was 0.33 eV (29% of the mean size) in rev-vdW-DF2, 0.49 (43%) in r²SCAN+rVV10, 0.33 (29%) in optB88-vdW and 0.29 (25%) in RPBE. In rev-vdW-DF2, all of them were too strong. RPBE's error is mostly that of NH₃ and two alkanes, which it binds too weakly or not at all. In rev-vdW-DF2, 7 differences between them of over 0.2 eV (0.61 on average) were 25% off, and 100% had the right sign. So rev-vdW-DF2 missed our pass mark (0.2 eV and 25%, with differences under 50% off and 85% right in sign). Trends between faces are barely tested. No measured case had a halogen, a precursor or a large ligand, or was on Mo or a compound. In all 26 whole reactions that were checked against tabulated enthalpies (of metal halides, carbonyls and RuO₄), all four methods put the way from the gaseous precursor to the film too far uphill, by a mean 1.6 to 1.9 eV a molecule (47% to 57% of the mean size). Their spread doesn't show this error, and how it's shared among the steps is unknown."], "members": [{"member": "Al₃Ti(110)", "note": "TiBr4* has a moment in r²SCAN+rVV10 that differs from rev-vdW-DF2's by over 2 μB, so that energy may include the slab's own magnetism. TiBr4* had the program's warning on its electronic state: unconfirmed state. TiBr3* has a moment in r²SCAN+rVV10 that differs from rev-vdW-DF2's by over 2 μB, so that energy may include the slab's own magnetism. TiBr3* had the program's warning on its electronic state: unconfirmed state.", "rev-vdW-DF2": 0.14, "r²SCAN+rVV10": 0.1, "optB88-vdW": 0.14, "RPBE": 0.07}, {"member": "γ-TiAl(110)", "note": "TiBr3* has a moment, but r²SCAN+rVV10 would make the whole slab a magnet. So that method ran without spin, and its energy includes rev-vdW-DF2's change with spin, of -0.00 eV. TiBr3* has a moment in RPBE that differs from rev-vdW-DF2's by over 2 μB, so that energy may include the slab's own magnetism.", "rev-vdW-DF2": 0.25, "r²SCAN+rVV10": 0.3, "optB88-vdW": 0.26, "RPBE": 0.16}], "agreement": {"margin": 0.05, "all methods but RPBE": {"on_each_member's_sign": {"agree": 2, "disagree": 0}, "on_each_pair's_order": {"agree": 1, "disagree": 0}}, "all methods": {"on_each_member's_sign": {"agree": 2, "disagree": 0}, "on_each_pair's_order": {"agree": 1, "disagree": 0}}, "r²SCAN+rVV10 against rev-vdW-DF2": {"on_each_member's_sign": {"agree": 2, "disagree": 0}, "on_each_pair's_order": {"agree": 1, "disagree": 0}, "mean_difference": 0.005, "mean_absolute_difference_as_percent_of_the_mean_size": 23.1, "mean_absolute_difference_in_changes_between_members_as_percent_of_their_mean_size": 81.8}, "optB88-vdW against rev-vdW-DF2": {"on_each_member's_sign": {"agree": 2, "disagree": 0}, "on_each_pair's_order": {"agree": 1, "disagree": 0}, "mean_difference": 0.005, "mean_absolute_difference_as_percent_of_the_mean_size": 2.6, "mean_absolute_difference_in_changes_between_members_as_percent_of_their_mean_size": 9.1}, "RPBE against rev-vdW-DF2": {"on_each_member's_sign": {"agree": 2, "disagree": 0}, "on_each_pair's_order": {"agree": 1, "disagree": 0}, "mean_difference": -0.08, "mean_absolute_difference_as_percent_of_the_mean_size": 41.0, "mean_absolute_difference_in_changes_between_members_as_percent_of_their_mean_size": 18.2}}}, {"quantity": "the barrier, as the rise from the reactants to the highest of them, the top and the products, in eV", "methods_and_checks": ["Plane-wave PAW DFT. rev-vdW-DF2 made the structures and vibrations, from starts that learned potentials proposed, and r²SCAN+rVV10, optB88-vdW and RPBE are single points on those structures. optB88-vdW is close kin to rev-vdW-DF2, so their agreement shows little, and RPBE has no dispersion, so it binds large fragments too weakly. A star marks what is adsorbed. Each fragment is alone in its cell on a clean face, where a film that grows is crowded and rough. Energies are electronic, with no zero-point energy unless they say so. Against 15 barriers of small molecules on Ru, Rh, Ir and NiAl, derived from measurements (three are those of functionals that match molecular beams, one of them RPBE), the mean absolute error was 0.41 eV (46% of the mean size) in rev-vdW-DF2, 0.50 (55%) in r²SCAN+rVV10, 0.35 (39%) in optB88-vdW and 0.16 (18%) in RPBE. On average rev-vdW-DF2 put the 7 from the gas 0.56 eV (77%) too low, the 5 splittings on the surface 0.29 eV (31%) too low and the 3 recombinations 0.28 eV (22%) too high. In rev-vdW-DF2, 29 differences between them of over 0.2 eV (0.87 on average) were 58% off, and 86% had the right sign. So rev-vdW-DF2 missed our pass mark (0.2 eV and 25%, with differences under 50% off and 85% right in sign). RPBE met it. Trends between faces are barely tested. No measured case had a halogen, a precursor or a large ligand, or was on Mo or a silicide. In all 26 whole reactions that were checked against tabulated enthalpies (of metal halides, carbonyls and RuO₄), all four methods put the way from the gaseous precursor to the film too far uphill, by a mean 1.6 to 1.9 eV a molecule (47% to 57% of the mean size). Their spread doesn't show this error, and how it's shared among the steps is unknown."], "members": [{"member": "Al₃Ti(110)", "note": "Further bonds part past its top. TiBr4* has a moment in r²SCAN+rVV10 that differs from rev-vdW-DF2's by over 2 μB, so that energy may include the slab's own magnetism. TiBr4* had the program's warning on its electronic state: unconfirmed state. TiBr3* has a moment in r²SCAN+rVV10 that differs from rev-vdW-DF2's by over 2 μB, so that energy may include the slab's own magnetism. TiBr3* had the program's warning on its electronic state: unconfirmed state. The top has a moment in r²SCAN+rVV10 that differs from rev-vdW-DF2's by over 2 μB, so that energy may include the slab's own magnetism.", "rev-vdW-DF2": 0.3, "r²SCAN+rVV10": 0.29, "optB88-vdW": 0.29, "RPBE": 0.42}, {"member": "γ-TiAl(110)", "note": "Further bonds part past its top. TiBr3* has a moment, but r²SCAN+rVV10 would make the whole slab a magnet. So that method ran without spin, and its energy includes rev-vdW-DF2's change with spin, of -0.00 eV. TiBr3* has a moment in RPBE that differs from rev-vdW-DF2's by over 2 μB, so that energy may include the slab's own magnetism. The top has a moment, but r²SCAN+rVV10 would make the whole slab a magnet. So that method ran without spin, and its energy includes rev-vdW-DF2's change with spin, of -0.00 eV. The top has a moment in RPBE that differs from rev-vdW-DF2's by over 2 μB, so that energy may include the slab's own magnetism.", "rev-vdW-DF2": 0.28, "r²SCAN+rVV10": 0.32, "optB88-vdW": 0.27, "RPBE": 0.42}], "agreement": {"margin": 0.05, "all methods but RPBE": {"on_each_member's_sign": {"agree": 2, "disagree": 0}, "on_each_pair's_order": {"agree": 0, "disagree": 0, "too_close_to_tell": 1}}, "all methods": {"on_each_member's_sign": {"agree": 2, "disagree": 0}, "on_each_pair's_order": {"agree": 0, "disagree": 0, "too_close_to_tell": 1}}, "r²SCAN+rVV10 against rev-vdW-DF2": {"on_each_member's_sign": {"agree": 2, "disagree": 0}, "on_each_pair's_order": {"agree": 0, "disagree": 0, "too_close_to_tell": 1}, "mean_difference": 0.015, "mean_absolute_difference_as_percent_of_the_mean_size": 8.6, "mean_absolute_difference_in_changes_between_members_as_percent_of_their_mean_size": null}, "optB88-vdW against rev-vdW-DF2": {"on_each_member's_sign": {"agree": 2, "disagree": 0}, "on_each_pair's_order": {"agree": 0, "disagree": 0, "too_close_to_tell": 1}, "mean_difference": -0.01, "mean_absolute_difference_as_percent_of_the_mean_size": 3.4, "mean_absolute_difference_in_changes_between_members_as_percent_of_their_mean_size": null}, "RPBE against rev-vdW-DF2": {"on_each_member's_sign": {"agree": 2, "disagree": 0}, "on_each_pair's_order": {"agree": 0, "disagree": 0, "too_close_to_tell": 1}, "mean_difference": 0.13, "mean_absolute_difference_as_percent_of_the_mean_size": 44.8, "mean_absolute_difference_in_changes_between_members_as_percent_of_their_mean_size": null}}}]}